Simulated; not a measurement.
{"formula": "SrWF6", "space_group": "P-1", "property": "relaxed structure and formation energy", "method": {"name": "r²SCAN+U (U = 3 eV on W)", "program": "dft", "known_error": "On oxides and halides with a U in our tests, it missed measured formation enthalpies by 0.03 eV per atom and volumes by 1% on average. Its competing phases and elements may have used any of our builds. Put on one zero, their energies agreed within 0.13 meV per atom in nine of ten, but about one magnetic run in fifty ended in another state."}, "notes": ["DFT took every step of the relaxation. No distortion of lower symmetry was looked for, except any that an order of spins or orbitals brings, so the crystal may be unstable against one.", "The values with spin–orbit coupling rest on a further run, with no atom moved and the spins started along c. All the others leave it out.", "The hull is built from a list of measured and predicted phases of these elements, in the same method. Most of those were relaxed by a learned potential and then loosely by DFT, which in a few left the potential's cell as it was.", "The energies of the metals with a U, and of O₂, F₂ and Cl₂, each have a shift that is fitted to measured formation enthalpies.", "In our tests on fluorides of Cr and Co, the method favoured the metal's higher valence by about 0.2 eV per metal atom, which bears on the energy above the hull.", "A label such as F1 counts that element's sites, in the structure's order.", "The formation energy is relative to fcc Sr (ferromagnetic in r²SCAN, unlike the real metal; the moments lower that metal by about 8 meV per Sr atom), W's fitted energy and F₂'s fitted energy.", "Its gap is called direct or indirect in the zone of the magnetic cell, which is twice as large as the crystal's primitive cell and folds its bands.", "The formation energy isn't corrected for spin–orbit coupling.", "The gap in r²SCAN+U may be too narrow, but a U on Mo or W can also open a gap in a crystal that is really a metal.", "The magnetic orders were compared without spin–orbit coupling, which is strong on W, and can change which is lowest.", "r²SCAN+U can choose the wrong magnetic order, or give one to a crystal that really has none."], "caution": "Some of these results are doubtful; see the notes after them.", "structure": {"cell": {"a": 4.486, "b": 5.616, "c": 5.442, "alpha": 74.09, "beta": 81.01, "gamma": 71.07}, "sites": [["Sr", "1a", 0, 0, 0], ["W", "1h", 0.5, 0.5, 0.5], ["F", "2i", 0.2078, 0.7583, 0.671], ["F", "2i", 0.182, 0.5472, 0.2699], ["F", "2i", 0.4534, 0.1815, 0.7776]], "relaxed_in": "r²SCAN+U (U = 3 eV on W)", "before_relaxation": {"source": "a calculated one from the Alexandria database", "space_group": "P-1", "cell": {"a": 5.445, "b": 5.68, "c": 6.189, "alpha": 65.52, "beta": 65.61, "gamma": 62.17}, "sites": [["Sr", "1a", 0, 0, 0], ["W", "1h", 0.5, 0.5, 0.5], ["F", "2i", 0.1602, 0.7233, 0.7205], ["F", "2i", 0.2663, 0.5953, 0.2741], ["F", "2i", 0.3979, 0.1623, 0.7323]]}}, "values": {"formation_energy_eV_per_atom": -3.3, "energy_above_hull_meV_per_atom": 0, "band_gap_eV": 2.53, "gap_is_direct": false, "least_direct_gap_eV": 2.57, "density_g_per_cm3": 5.15, "volume_Å3_per_atom": 15.55, "magnetic_order": "antiferromagnetic", "kind_of_order_is_decided_in_this_method": true, "net_moment_μB_per_formula_unit": 0.0, "band_gap_with_spin_orbit_eV": 2.52, "dimensions_of_bonding": 3, "is_polar": false, "nearest_neighbours_Å": {"W–F": 1.95, "Sr–F": 2.43}, "neighbours": {"Sr": "8 F at 2.43 to 2.67 Å", "W": "6 F (4 at 1.95 and 2 at 2.05 Å) [WF₆ octahedron, angles 78 to 102°]", "F1": "1 W at 1.95 Å and 1 Sr at 2.43 Å", "F2": "1 W at 1.95 Å and 1 Sr at 2.50 Å", "F3": "1 W at 2.05 Å and 2 Sr at 2.56 and 2.67 Å"}, "shortest_distances_of_other_pairs_Å": {"Sr–W": 3.74}, "lowest_mixture_of_other_formulas": [{"formula": "SrF2", "space_group": "Fm-3m", "share_of_atoms": 0.375, "formation_energy_eV_per_atom": -4.254, "structure_is_from": "the Materials Project"}, {"formula": "WF3", "space_group": "R-3c", "share_of_atoms": 0.333, "formation_energy_eV_per_atom": -2.493, "structure_is_from": "our own calculations"}, {"formula": "WF6", "space_group": "Pnma", "share_of_atoms": 0.292, "formation_energy_eV_per_atom": -2.807, "structure_is_from": "the Materials Project"}], "energy_above_that_mixture_meV_per_atom": -55}, "notes_on_the_results": {"notes": ["The crystal's relaxation moved far from the starting structure.", "Through its 8 F, Sr shares edges with 2 Sr and 2 W, and corners with 4 W. Through its 6 F, W shares edges with 2 Sr, and corners with 4 Sr.", "Started from a learned potential's guess instead, DFT relaxes the crystal into another form, which isn't clearly lower.", "Another structure of this formula, one built by analogy with a form of SrCrF₆, in space group C2/m, lies 12 meV per atom above the crystal.", "Occupations of the d shells' natural orbitals, out of 1 for each spin, with U = 3 eV on W: W, majority 0.98, 0.97, 0.29, 0.25, 0.20 and minority 0.26, 0.24, 0.17, 0.13, 0.12.", "The electrons with a U may settle in several states, and this is the lowest that a search found in this cell."]}, "run_times": {"relaxation_and_ground_state": ["The learned potential PET-MAD, first guess at the structure, which DFT may not use (8 atoms): 18 s on 4 vCPUs (AMD EPYC).", "r²SCAN+U single point, 21 runs: from 7 s (8 atoms, 80 k-points, light settings) to 19 s (8 atoms, 60 k-points, spin-polarised) on 4 vCPUs (AMD EPYC), summing to 4.5 min.", "r²SCAN+U single point, 19 runs (spin-polarised): from 7 s (16 atoms, 48 k-points, light settings) to 25 s (16 atoms, 180 k-points) on 16 vCPUs (AMD EPYC), summing to 3.5 min.", "r²SCAN+U search for the lowest filling of the orbitals, 4 runs (spin-polarised, light settings): from 14 s (16 atoms, 12 k-points) to 46 s (8 atoms, 3×3×3 k-mesh) on 4 vCPUs (AMD EPYC), summing to 2.1 min.", "r²SCAN+U relaxation, unconverged (8 atoms, 60 k-points, spin-polarised, 31 steps): 92 s on 16 vCPUs (AMD EPYC).", "r²SCAN+U relaxation, 10 runs (spin-polarised): from 9 s (8 atoms, 60 k-points, 2 steps) to 59 s (16 atoms, 36 k-points, 18 steps) on 16 vCPUs (AMD EPYC), summing to 4.5 min.", "r²SCAN+U single point with band energies, 3 runs (16 atoms, spin-polarised): from 9 s (24 k-points, bands at 13 k-points) to 35 s (180 k-points, bands at 145 k-points) on 16 vCPUs (AMD EPYC), summing to 65 s.", "r²SCAN+U+SOC single point with band energies (16 atoms, 24 k-points, bands at 13 k-points): 1.8 min on 16 vCPUs (AMD EPYC).", "Together these used 3.8 vCPU-hours."]}}